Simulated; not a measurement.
{"property": "binding of a point defect to a dislocation", "host": "GaP", "host_structure": "zinc-blende", "dislocation": "Lomer edge dislocation", "burgers_vector": "1/2⟨110⟩, 3.86 Å long", "line": "⟨110⟩", "glide_plane": "{001}", "core": "P core", "form": "5/7 ring (rings as seen along the line)", "defect": "interstitial Cu", "series": ["Interstitials at the Lomer edge dislocation (P core) in GaP, by defect", "Interstitial Cu at the dislocations of GaP, by dislocation"], "definition": "The defect's energy in the perfect crystal less that at its best place found at the core, each over the same cell without it, so that a positive value means attraction. The defect is defined by the atoms added and removed, and may take any shape. The main value has the Fermi level at the middle of each method's own gap, and on each side the charge that HSE06 makes stable there, among those found. The cores' own bands keep their filling.", "cell": "A periodic cell of 560 atoms, 15.4 Å long along the line, has two straight dislocations of opposite sign. Each lies 19 Å from the nearest other, and the cell was strained to cancel its mean stress, except along the line. The two cores are chemically unlike, and can carry opposite charges, which shifts each one's electrostatic potential. One dislocation takes the defect.", "method": "Plane-wave PAW DFT in our DFT code, at 0 K, with no vibrations or spin–orbit coupling. Every run has a cutoff of 330 eV (the middle of its fade, and below the program's default for many elements) and Gaussian smearing of 0.01 eV. r²SCAN relaxed the structures, at its own lattice. The values in HSE06 and a dielectric-dependent r²SCAN hybrid (10.7% exact exchange, which is 1/ε∞ in r²SCAN) are single points on those. Each supercell's energy follows our DFT code's search for lower electronic states, magnetic ones included. The reference is a perfect supercell of 576 atoms with the same length along the line. Forces are under 0.02 eV/Å, at the k-point (¼, ¼, ¼). Charged cells have Kumagai and Oba's correction, with r²SCAN's static permittivity (a mean of 11.4), and the two cells are aligned by the potential at the atoms farthest from the cores. A charge counts only where our own test finds its carriers bound to the defect, and not spread through the cell or along a core. A carrier that only a hybrid's own relaxation would trap is missed.", "search": "At the core the learned potential PET-MAD made 96 relaxations, from unlike hollows and other places and from random leaps. At each charge of the main search another learned potential relaxed 76 starts. In 224 more in all, the interstitial had changed places with a near atom. DFT relaxed 28 structures: the lowest of those, and at other charges its own lowest and some with a bond opened, and some for their likeness to the crystal's best. The perfect crystal was searched likewise, with 14 in DFT.", "known_errors": "This kind of calculation missed its small check against measurements. In Si, r²SCAN binds neutral O 44% and neutral B 90% more strongly than measured, and neutral Au 53% more weakly, though measurements average over sites. A weaker check of sites, mostly against images of nitride alloys, passed with 9 of 10: in eight cases in GaN, AlN and diamond (four from one experiment) r²SCAN puts the solute on the observed side of the core, as its size alone would, and in GaN it picks the dislocation that gathers more Al, but not the one that gathers more Mg. Binding energies in other hosts, and the charge levels, are unchecked. In 15 repeats, a cell with 1.8 times the atoms changed r²SCAN's binding by 0.025 eV (3%) on average, and by up to 0.08 eV (20%) for a charged dopant in GaAs. In 5, a longer line changed it by 0.016 eV (1%) on average. In 29 random cases, two searches from different seeds, one twice as wide and neither with exchanges of atoms, gave main values within 0.05 eV in 25. For a vacancy and an interstitial in SiC they differed by 0.6 and 0.7 eV (19 and 66%). In 6 cases the energy at some charge differed by over 0.1 eV, so the other charges and the levels are less sure. On 67 bindings in 14 semiconductors, r²SCAN in VASP differed by 0.024 eV (2%) on average, and at most by 0.18 eV (43%), for Cu in InP. That leaves out five in which VASP ended in another spin state, and those in which it gave no value. In 58 tests of r²SCAN, PBEsol and RPBE on small cells, these settings gave forces within 0.5% of those at 600 eV with the default cores.", "doubts": ["A charged defect's binding here includes the electrostatic potential of a charged line, which depends on the distance to the other core, and in a real crystal on its screening.", "Some of these results are doubtful; see the notes after them."], "charge": {"at_the_core": -1, "in_the_perfect_crystal": 1}, "binding_energy_eV": {"r²SCAN": 0.7, "HSE06": 0.42, "dielectric-dependent r²SCAN hybrid": 0.54}, "agreement": "All find attraction. They span 0.28 eV, or 51% of their mean size.", "by_charge": {"+3": {"r²SCAN at the core": "not calculated", "r²SCAN in the perfect crystal": "leaves holes in a band"}, "+1": {"r²SCAN at the core": "4 P + 4 Ga at 2.39–2.95 Å, 0.0 μB", "r²SCAN in the perfect crystal": "4 P + 6 Ga at 2.39–2.79 Å, 0.0 μB", "binding_eV": {"r²SCAN": 0.11, "HSE06": 0.09}}, "0": {"r²SCAN at the core": "2 P + 1 Ga at 2.19–2.28 Å, 1.0 μB", "r²SCAN in the perfect crystal": "4 P + 6 Ga at 2.39–2.79 Å, 1.0 μB", "binding_eV": {"r²SCAN": 0.67}}, "−1": {"r²SCAN at the core": "4 P + 1 Ga at 2.28–2.52 Å, 0.0 μB", "r²SCAN in the perfect crystal": "3 P + 1 Ga at 2.17–2.33 Å, 0.0 μB", "binding_eV": {"r²SCAN": 2.24, "HSE06": 2.32}}, "−2": {"r²SCAN at the core": "3 P + 1 Ga at 2.25–2.46 Å, 1.0 μB, but not stable while the clean core is neutral, so the core itself may hold these carriers", "r²SCAN in the perfect crystal": "not calculated"}, "−3": {"r²SCAN at the core": "4 P + 1 Ga at 2.31–2.55 Å, 0.0 μB, but not stable while the clean core is neutral, so the core itself may hold these carriers", "r²SCAN in the perfect crystal": "leaves electrons in a band"}}, "charge_levels": {"about": "Transitions between the charges that count, in eV above the perfect crystal's valence edge, so with no shallow, hydrogen-like ones. HSE06 has only the charges that r²SCAN makes stable in or near its gap, at the core or in the crystal. The core's are given only within the window in which the clean core stays neutral, as judged by the clean array's bands and by opening a bond to trap two carriers.", "r²SCAN": {"crystal's_gap": 1.85, "in_the_perfect_crystal": {"+1/0": 1.69, "0/−1": 1.7}, "window": [0.34, 1.14], "at_the_core": {"+1/−1": 0.63}, "binding_eV_with_the_Fermi_level_at_the_window's_ends": [0.11, 1.13]}, "HSE06": {"crystal's_gap": 2.23, "in_the_perfect_crystal": {"+1/−1": 2.07}, "window": [0.37, 1.59], "at_the_core": {"+1/−1": 0.95}, "binding_eV_with_the_Fermi_level_at_the_window's_ends": [0.09, 1.36]}}, "by_place": {"about": "r²SCAN's binding at each unlike place that it relaxed, with the charge +1 there and in the perfect crystal. It leaves out 2 where the defect didn't hold that charge or the other dislocation changed, which may be lower. ", "columns": ["x from the core's middle (Å)", "y", "the clean site's volume (% over the crystal's)", "nearest atoms", "binding (eV)"], "rows": [[8.1, -1.0, 2.1, "4 P + 4 Ga at 2.39–2.95 Å", 0.11], [-9.8, -3.7, 1.0, "4 P + 6 Ga at 2.40–2.93 Å", 0.1], [-11.6, -6.4, -1.1, "4 P + 6 Ga at 2.37–2.93 Å", 0.07], [5.9, -3.7, 4.1, "4 P + 6 Ga at 2.38–2.96 Å", -0.03], [2.0, -4.2, 9.5, "3 P + 3 Ga at 2.31–2.68 Å", -0.08], [0.0, -6.5, 8.0, "4 P + 5 Ga at 2.39–2.90 Å", -0.1], [-2.0, 5.1, -7.4, "4 P + 6 Ga at 2.31–2.84 Å", -0.25]]}, "structures_in_r²SCAN": {"about": "Of the main states. Atoms are given in Å from the guest, with z along the line, and at the core y normal to {001}. The crystal's nearest neighbours are 2.36 Å apart. An interstitial's clean site is the six nearest atoms of the clean cell. A Löwdin charge depends on its basis, and suits only a comparison of the two places.", "clean_core": {"period_ang": 3.86, "in_7.71_ang_of_line": {"rings_of_3_4_5_or_7_atoms": {"5": 4, "7": 4}, "atoms_without_their_four_usual_neighbours": {"P bonded to 3 Ga and 1 P": 4}}, "shortest_and_longest_bonds_ang": {"Ga–P": [2.26, 2.55], "P–P": [2.24, 2.24]}, "least_and_greatest_bond_angle_deg": [94, 128]}, "at_the_core": {"ang_from_the_core's_middle": 3.0, "side": "away from the extra half-plane (stretched)", "clean_site's_Voronoi_volume_percent_over_the_crystal's": 6.2, "electron's_potential_energy_at_the_clean_site_over_the_far_atoms'_eV": -0.54, "nearest_atoms": "4 P + 1 Ga at 2.28–2.52 Å", "host_atoms_that_moved_over_0.3_bonds": 1, "Lowdin_charge_e": 0.76, "moment_added_to_the_cell_muB": 0.0, "charge_correction_eV": 0.07, "atoms": ["Cu 0.00 0.00 0.00", "P 1.85 1.34 0.00", "Ga -2.33 -0.71 0.00", "P -0.66 -1.38 1.91", "P -0.66 -1.38 -1.91", "P -1.81 1.76 0.00", "Ga 1.23 -2.83 1.91", "Ga 1.23 -2.83 -1.92", "Ga 3.64 -0.11 0.00", "Ga -1.26 3.06 1.91", "Ga -1.26 3.06 -1.91", "Ga -0.34 -0.06 3.84", "Ga -0.34 -0.06 -3.84", "Ga 2.31 2.65 1.90", "Ga 2.31 2.65 -1.90", "P 3.31 -1.50 1.92", "P 3.31 -1.50 -1.92"]}, "in_the_perfect_crystal": {"nearest_atoms": "4 P + 6 Ga at 2.39–2.79 Å", "host_atoms_that_moved_over_0.3_bonds": 0, "Lowdin_charge_e": 0.88, "moment_added_to_the_cell_muB": 0.0, "charge_correction_eV": 0.06, "atoms": ["Cu 0.00 0.00 0.00", "P 0.00 -2.39 0.00", "P 2.26 0.80 0.00", "P -1.13 0.80 -1.95", "P -1.13 0.80 1.95", "Ga 2.28 -1.61 0.00", "Ga -1.14 -1.61 -1.97", "Ga 1.14 1.61 -1.97", "Ga -1.14 -1.61 1.97", "Ga 1.14 1.61 1.97", "Ga -2.28 1.61 0.00"]}}, "notes_on_the_results": {"doubts": ["So whatever happens over about 5 Å from a core may owe more to the cell than to a lone dislocation."]}, "run_times": ["r²SCAN relaxation of the host alone in the dipole's cell, with a search for lower electronic states, in our DFT code (560 atoms): 37 s on one H200.", "a search of a defect's sites and shapes, with the learned potential PET-MAD, 2 runs (560 to 576 atoms): 351 to 498 s each on 16 vCPUs (AMD EPYC).", "r²SCAN relaxation of the defect in the dipole's cell, with a search for lower electronic states, in our DFT code, 28 runs (561 atoms): 53 to 173 s each on one H100.", "relaxations with a learned potential, and not DFT, 17 runs (561 to 577 atoms): 4 to 24 s each on one shared H100.", "r²SCAN relaxation of the host after the guest has left, in the dipole's cell, with a search for lower electronic states, in our DFT code, 4 runs (560 atoms): 43 to 82 s each on one H100.", "HSE06 single point of the defect in the dipole's cell, with a search for lower electronic states, in our DFT code, 5 runs (561 atoms): 101 to 130 s each on one H100.", "HSE06 single point of the host alone in the dipole's cell, with a search for lower electronic states, in our DFT code (560 atoms): 84 s on one H200.", "r²SCAN relaxation of carriers that the clean core traps, in the dipole's cell, with a search for lower electronic states, in our DFT code, 2 runs (560 atoms): 68 to 69 s each on one H200.", "dielectric-dependent r²SCAN hybrid single point of the defect in the dipole's cell, with a search for lower electronic states, in our DFT code (561 atoms): 126 s on one H100.", "dielectric-dependent r²SCAN hybrid single point of the host alone in the dipole's cell, with a search for lower electronic states, in our DFT code (560 atoms): 104 s on one H200.", "r²SCAN relaxation of the host alone in the perfect supercell, with a search for lower electronic states, in our DFT code (576 atoms): 35 s on one H200.", "r²SCAN relaxation of the defect in the perfect supercell, with a search for lower electronic states, in our DFT code, 14 runs (577 atoms): 55 to 110 s each on one H100.", "HSE06 single point of the defect in the perfect supercell, with a search for lower electronic states, in our DFT code, 3 runs (577 atoms): 108 to 146 s each on one H100.", "HSE06 single point of the host alone in the perfect supercell, with a search for lower electronic states, in our DFT code (576 atoms): 79 s on one H200.", "dielectric-dependent r²SCAN hybrid single point of the defect in the perfect supercell, with a search for lower electronic states, in our DFT code (577 atoms): 135 s on one H100.", "dielectric-dependent r²SCAN hybrid single point of the host alone in the perfect supercell, with a search for lower electronic states, in our DFT code (576 atoms): 112 s on one H200."]}